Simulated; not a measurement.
{"subject": "Diffusion of one S adatom on bare GaN(10-10)", "series": ["Adatoms on bare GaN(10-10), in which the adatom changes", "S adatoms on bare faces of compounds and semiconductors, in which the substrate changes"], "substrate": "The cell has Ga₄₈N₄₈ and one adatom, in 10.85 × 10.35 Å at 118°, and is 24.6 Å high. The slab was cut from the bulk crystal, with 4 bilayers and a bare, relaxed back. The lowest 2 are held. Its lattice constants are r²SCAN+rVV10's. The clean slab was relaxed in each semilocal method, also from one random shake, which found nothing lower by over 0.02 eV.", "method": {"r²SCAN+rVV10": "Plane-wave PAW in the DFT code, with a cutoff of 510 eV (the middle of a smooth one), 2 × 2 k-points centred on Γ, Gaussian smearing of 0.01 eV extrapolated to zero, and a dipole correction. Spin is collinear, with a free moment. Each site and saddle is converged to 0.03 eV/Å on DFT's own forces, and each saddle's DFT curvature along its path is negative or nearly zero, unless a doubt says otherwise. Forces had an SCF tolerance of 1e-6 eV an atom, which is looser than the default. Each energy had the default, and the program's search for lower electronic states.", "rev-vdW-DF2": "Converged in the same way in the same cell, with a cutoff of 510 eV. Its points began at r²SCAN+rVV10's, and it had no search of its own for other sites or paths.", "PBEsol": "Converged in the same way in the same cell, with a cutoff of 510 eV. Its points began at r²SCAN+rVV10's, and it had no search of its own for other sites or paths.", "HSE06+D3(BJ)": "Single points on r²SCAN+rVV10's structures, at 510 eV, with the search for lower electronic states. D3 has its published weights, under which its coefficients can jump along a path, so the barriers are HSE06's without it. Only each route's highest saddle was repeated.", "search": "The learned potential PET-MAD-S v1.6.0, corrected to this case's 66 r²SCAN+rVV10 points, proposed the structures. From 18 unlike places it found 6 sites and traced 10 paths between sites. Exchange with the surface's atoms isn't covered. Every energy here is DFT's, but which sites a saddle joins, and the stability of each point in other directions, rest on that corrected potential. One more round let routes stop at minima beneath the surface that lie above the lowest site, and gave no clearly lower route on the corrected potential.", "left_out": "The energies have no zero-point or thermal part, and no spin–orbit coupling. The cell is neutral, and the surface has no defects but those named."}, "known_errors": ["Against 87 measured barriers on flat faces, mostly of metals, r²SCAN+rVV10's median error is 26% (0.08 eV), more often too high than too low, which misses our mark of 20%. Between cases that share an adatom or a substrate and differ by over 0.1 eV, it has the right order in 169 of 186 pairs, with a mean error of 47% of the mean difference. The measurements have errors too, and those of different laboratories sometimes differ severalfold. Only 9 of them aren't on metals (Ge(001), Si(001), TiO2(110), graphene), and there the median error is 31% (0.09 eV), or 26% in PBEsol.", "Against 26 measured adsorption energies of metal atoms, nearly all on metals, r²SCAN+rVV10's median error is 26% (0.53 eV; always guessing the measured median gives 15%), and it binds too strongly in 21. That misses our mark of 10%.", "A harder search from other starts, begun on another potential, was made for 19 random cases of this sort (4 slower ones, on the less symmetric faces above all, had not ended, and may do worse). It changed 1 of 18 barriers by over 0.03 eV (+0.12 eV), and 3 more had a value in only one of the searches. Rearranged structures are only met by chance, and it met one over 0.1 eV below the usual search's lowest in 4 of those cases. In one its lowest site was 0.1 eV (3%) lower.", "Thicker or wider slabs of this sort weren't tried with an adatom."], "meanings": "An adsorption energy is from the clean slab and the free atom, and is negative where the atom binds. A barrier for hopping is the highest saddle on the lowest route that was found from the adatom's lowest site to a copy of it, less that site's energy. A structure counts as rearranged, and not as a site, if an atom of the slab has left its place, or if the adatom lies over 2 Å below where it would touch the slab from above (by covalent radii).", "doubts": ["Some of these results are doubtful; see the notes after them."], "energies_eV": {"barrier for hopping, in the easiest direction": {"r²SCAN+rVV10": 1.368, "rev-vdW-DF2": 1.576, "PBEsol": 1.717, "HSE06": 1.524}, "barrier for hopping, in any other direction": {"r²SCAN+rVV10": 1.388, "rev-vdW-DF2": 1.663, "PBEsol": 1.812, "HSE06": 1.556}, "adsorption energy": {"r²SCAN+rVV10": -3.304, "rev-vdW-DF2": -3.382, "PBEsol": -3.555, "HSE06+D3(BJ)": -3.399}}, "agreement_between_methods": ["The barrier for hopping spans 0.349 eV among these 4 methods, or 23% of their mean size.", "The adsorption energy spans 0.251 eV among these 4 methods, or 7% of their mean size.", "In HSE06 the saddle that is given here for another direction is the lower one, so there it gives the easiest direction's barrier.", "They agree on the sign of each energy that more than one of them gives."], "rates_per_second": {"about": "At 25, 100, 250 and 400 °C, for crossing one copy of that saddle from the site that its barrier counts from, by transition-state theory with no tunnelling or recrossing. Every method takes r²SCAN+rVV10's prefactors, which treat the adatom alone, on a held slab, as a quantum harmonic oscillator. The prefactors haven't been checked against measurements, and an error of 0.1 eV in a barrier changes a rate 49-fold at 25 °C and 5.6-fold at 400 °C.", "hopping, in the easiest direction": {"prefactor": "2.1e13, 2.0e13, 1.9e13, 1.9e13 (from vibrations of 4.7, 8.0 and 11.1 THz at the site, and 2.4 and 9.3 THz across the saddle)", "r²SCAN+rVV10": "1.6e-10, 6.8e-6, 1.3e0, 1.1e3", "rev-vdW-DF2": "4.8e-14, 1.0e-8, 1.3e-2, 3.0e1", "PBEsol": "2.0e-16, 1.3e-10, 5.6e-4, 2.7e0", "HSE06": "3.7e-13, 5.3e-8, 4.1e-2, 7.5e1", "fastest_over_slowest": "7.9e5, 5.2e4, 2.3e3, 4.1e2"}, "hopping, in any other direction": {"prefactor": "2.9e13, 2.8e13, 2.7e13, 2.6e13 (from vibrations of 4.7, 8.0 and 11.1 THz at the site, and 1.7 and 9.5 THz across the saddle)", "r²SCAN+rVV10": "9.9e-11, 4.9e-6, 1.1e0, 1.1e3", "rev-vdW-DF2": "2.2e-15, 9.5e-10, 2.5e-3, 9.3e0", "PBEsol": "6.8e-18, 9.3e-12, 9.3e-5, 7.1e-1", "HSE06": "1.4e-13, 2.7e-8, 2.7e-2, 5.9e1", "fastest_over_slowest": "1.5e7, 5.3e5, 1.2e4, 1.5e3"}}, "routes_in_r²SCAN+rVV10": {"barrier for hopping, in the easiest direction": "The route runs along [1-210]. On the corrected potential the route has 4 moves, of 1.3, 1.8, 1.8 and 1.3 Å, and advances by (-2.8, -1.5) Å.", "barrier for hopping, in any other direction": "The route runs across [1-210]. On the corrected potential the route has 3 moves, of 1.9, 2.3 and 1.3 Å, and advances by (2.5, -4.5) Å."}, "sites_and_saddles_in_r²SCAN+rVV10": {"lowest site": {"nearest_neighbours_A": "1 N at 1.82, 1 Ga at 2.40", "height_over_the_clean_slab's_outermost_atom_A": 1.47, "most_displaced_atom_of_the_slab": "Ga, by 0.38 Å", "adatom's_Bader_charge_e": -0.21, "adatom's_Hirshfeld_moment_muB": 0.0, "highest_filled_and_lowest_empty_level_at_the_sampled_k_points_from_the_vacuum_eV": {"r²SCAN+rVV10": [-5.75, -4.15], "HSE06+D3(BJ)": [-6.2, -3.71]}, "atoms_around_the_adatom_A": "S 0.00 0.00 0.00; N 0.52 -0.96 -1.46; Ga -0.92 1.70 -1.42; Ga 1.74 0.32 -2.36; Ga -1.21 -1.29 -2.36; N 0.77 1.95 -2.42; N -2.06 0.42 -2.42; Ga 1.43 -2.63 -1.65; N -2.20 -2.61 -1.49; N 3.39 0.42 -1.49; N -1.82 3.35 -1.43; Ga -3.81 0.38 -1.73; Ga 1.76 3.40 -1.73"}, "saddle of the hop in the easiest direction": {"energy_over_the_lowest_site_eV": 1.368, "nearest_neighbours_A": "1 Ga at 2.24", "height_over_the_clean_slab's_outermost_atom_A": 2.04, "most_displaced_atom_of_the_slab": "Ga, by 0.36 Å", "adatom's_Bader_charge_e": -0.51, "adatom's_Hirshfeld_moment_muB": 0.87, "cell's_moment_muB": 2.0, "highest_filled_and_lowest_empty_level_at_the_sampled_k_points_from_the_vacuum_eV": {"r²SCAN+rVV10": [-6.15, -5.45], "HSE06+D3(BJ)": [-6.56, -4.99]}, "adatom's_rough_share_of_the_motion_along_the_path": 0.88, "atoms_around_the_adatom_A": "S 0.00 0.00 0.00; Ga 0.52 0.88 -1.99; N -0.53 -0.40 -3.03; Ga -2.22 -0.44 -2.17; N -0.34 2.58 -2.28; N 2.08 -1.89 -2.07; Ga 0.38 -2.10 -2.87; N 2.23 1.11 -2.89; N -3.16 1.13 -2.03; N -0.69 -3.41 -2.05"}, "saddle of the hop in another direction": {"energy_over_the_lowest_site_eV": 1.388, "nearest_neighbours_A": "1 Ga at 2.20", "height_over_the_clean_slab's_outermost_atom_A": 2.21, "most_displaced_atom_of_the_slab": "Ga, by 0.33 Å", "adatom's_Bader_charge_e": -0.49, "adatom's_Hirshfeld_moment_muB": 0.8, "highest_filled_and_lowest_empty_level_at_the_sampled_k_points_from_the_vacuum_eV": {"r²SCAN+rVV10": [-6.34, -5.24], "HSE06+D3(BJ)": [-6.76, -4.73]}, "adatom's_rough_share_of_the_motion_along_the_path": 0.9, "atoms_around_the_adatom_A": "S 0.00 0.00 0.00; Ga 0.12 -0.23 -2.19; N -0.79 1.45 -2.47; N 1.82 -0.03 -3.11; N -0.97 -1.54 -3.11; Ga 2.81 1.43 -2.43; Ga -2.73 -1.58 -2.43; N 1.64 -3.03 -2.23"}, "other site 1": {"energy_over_the_lowest_site_eV": 0.016, "nearest_neighbours_A": "1 N at 1.83, 1 Ga at 2.19", "height_over_the_clean_slab's_outermost_atom_A": 1.64, "most_displaced_atom_of_the_slab": "Ga, by 0.31 Å", "adatom's_Bader_charge_e": -0.24, "adatom's_Hirshfeld_moment_muB": 0.0, "highest_filled_and_lowest_empty_level_at_the_sampled_k_points_from_the_vacuum_eV": {"r²SCAN+rVV10": [-5.76, -4.2]}, "atoms_around_the_adatom_A": "S 0.00 0.00 0.00; N -0.29 0.53 -1.73; Ga 0.67 -1.23 -1.68; Ga 0.84 1.87 -2.47; Ga -2.03 0.32 -2.47; N 2.35 -0.99 -2.53; N -0.45 -2.52 -2.53; N 2.50 2.07 -1.64; N -3.10 -0.97 -1.64; Ga 3.34 0.48 -1.86; Ga -2.22 -2.54 -1.86"}, "other site 2": {"energy_over_the_lowest_site_eV": 1.093, "nearest_neighbours_A": "2 Ga at 2.32", "height_over_the_clean_slab's_outermost_atom_A": 1.88, "most_displaced_atom_of_the_slab": "Ga, by 0.40 Å", "adatom's_Bader_charge_e": -0.78, "adatom's_Hirshfeld_moment_muB": 0.29, "cell's_moment_muB": 2.0, "highest_filled_and_lowest_empty_level_at_the_sampled_k_points_from_the_vacuum_eV": {"r²SCAN+rVV10": [-6.06, -5.37]}, "atoms_around_the_adatom_A": "S 0.00 0.00 0.00; Ga 1.25 0.71 -1.82; Ga -1.27 -0.66 -1.82; N 0.30 -0.55 -2.94; N 0.48 2.44 -2.13; N -2.31 0.93 -2.13; Ga 1.21 -2.23 -2.73; Ga -1.26 2.32 -2.83; N 2.90 -2.04 -1.90; N 0.13 -3.54 -1.90; N 3.02 0.97 -2.67; N -2.46 -2.00 -2.67"}, "other site 3": {"energy_over_the_lowest_site_eV": 1.29, "nearest_neighbours_A": "1 Ga at 2.20", "height_over_the_clean_slab's_outermost_atom_A": 2.1, "most_displaced_atom_of_the_slab": "Ga, by 0.41 Å", "adatom's_Bader_charge_e": -0.54, "adatom's_Hirshfeld_moment_muB": 0.84, "cell's_moment_muB": 2.0, "highest_filled_and_lowest_empty_level_at_the_sampled_k_points_from_the_vacuum_eV": {"r²SCAN+rVV10": [-6.15, -5.48]}, "atoms_around_the_adatom_A": "S 0.00 0.00 0.00; Ga -0.43 0.78 -2.01; N 1.08 -1.99 -2.13; N 1.24 1.02 -3.02; N -1.54 -0.49 -3.02; N -1.33 2.45 -2.32; Ga 2.18 -0.67 -2.91; Ga -0.64 -2.20 -2.91; Ga 2.25 2.45 -2.34; Ga -3.29 -0.56 -2.34"}}, "clean_surface": {"band_edges_on_a_Γ_centred_2x2_mesh_from_the_vacuum_eV": {"r²SCAN+rVV10": [-5.87, -3.9], "HSE06+D3(BJ)": [-6.27, -3.46]}, "the_same_at_the_k_points_of_the_adatom's_runs,_which_can_miss_the_edges": {"r²SCAN+rVV10": [-5.87, -3.91], "HSE06+D3(BJ)": [-6.27, -3.46]}}, "free_atom": {"moment_muB": {"r²SCAN+rVV10": 2.0, "rev-vdW-DF2": 2.0, "PBEsol": 2.0, "HSE06+D3(BJ)": 2.0}}, "notes_on_the_results": {"doubts": ["The search in r²SCAN+rVV10 ended with a site or path that DFT hadn't converged and that might change a barrier.", "For the saddle of the hop in another direction, the program warned in r²SCAN+rVV10 of cancelled moments.", "For the saddle of the hop in another direction, the program warned in rev-vdW-DF2 of cancelled moments.", "For the saddle of the hop in another direction, the program warned in PBEsol of cancelled moments.", "In r²SCAN+rVV10, rev-vdW-DF2, PBEsol and HSE06+D3(BJ) the spin differs between a site and its saddle. The barrier assumes that it changes freely, and a crossing of the two states elsewhere on the path could lie higher."]}, "run_times": ["r²SCAN+rVV10 relaxation of a clean slab (96 atoms): 100 s on 16 vCPUs (AMD EPYC).", "search for sites and paths on the learned potential PET-MAD-S v1.6.0 (97 atoms): 238 s on 8 vCPUs (Intel Xeon).", "r²SCAN+rVV10 single points that steer the search in the DFT code, 9 runs (97 atoms): 160 to 561 s each on 16 vCPUs (AMD EPYC, Intel Xeon).", "search for sites and paths on the learned potential PET-MAD-S v1.6.0, corrected to the DFT points so far, 7 runs (97 atoms): 385 to 1,341 s each on 8 vCPUs (AMD EPYC).", "r²SCAN+rVV10 points that settle a minimum, and its search for lower states, in the DFT code, 4 runs (97 atoms): 160 to 1,098 s each on 16 vCPUs (AMD EPYC, Intel Xeon).", "r²SCAN+rVV10 points that settle a saddle, and its search for lower states, in the DFT code, 5 runs (97 atoms): 580 to 5,994 s each on 16 vCPUs (AMD EPYC, Intel Xeon).", "r²SCAN+rVV10 single point of a clean slab, with the search for lower states, in the DFT code (96 atoms): 75 s on 16 vCPUs (AMD EPYC).", "r²SCAN+rVV10 states of a free atom in the DFT code (1 atoms): 369 s on 8 vCPUs (AMD EPYC).", "r²SCAN+rVV10 single point of a clean slab, for its band edges, in the DFT code (96 atoms): 11 s on one H200.", "r²SCAN+rVV10 single points for the adatom's vibrations in the DFT code, 3 runs (97 atoms): 126 to 1,491 s each on 16 vCPUs (AMD EPYC, Intel Xeon).", "rev-vdW-DF2 relaxation of a clean slab, 2 runs (96 atoms): 28 to 140 s each on 16 vCPUs (AMD EPYC).", "rev-vdW-DF2 single point of a clean slab, with the search for lower states, in the DFT code (96 atoms): 91 s on 16 vCPUs (AMD EPYC).", "rev-vdW-DF2 states of a free atom in the DFT code (1 atoms): 233 s on 8 vCPUs (AMD EPYC 9755).", "rev-vdW-DF2 points that settle a minimum, and its search for lower states, in the DFT code, 2 runs (97 atoms): 183 to 193 s each on 16 vCPUs (Intel Xeon).", "rev-vdW-DF2 points that settle a saddle, and its search for lower states, in the DFT code, 2 runs (97 atoms): 581 to 789 s each on 16 vCPUs (Intel Xeon).", "PBEsol relaxation of a clean slab, 2 runs (96 atoms): 22 to 100 s each on 16 vCPUs (AMD EPYC).", "PBEsol single point of a clean slab, with the search for lower states, in the DFT code (96 atoms): 62 s on 16 vCPUs (AMD EPYC).", "PBEsol states of a free atom in the DFT code (1 atoms): 117 s on 8 vCPUs (AMD EPYC).", "PBEsol points that settle a minimum, and its search for lower states, in the DFT code, 2 runs (97 atoms): 99 to 162 s each on 16 vCPUs (AMD EPYC, Intel Xeon).", "PBEsol points that settle a saddle, and its search for lower states, in the DFT code, 2 runs (97 atoms): 381 to 761 s each on 16 vCPUs (AMD EPYC, Intel Xeon).", "HSE06+D3(BJ) single point of a clean slab, with the search for lower states, in the DFT code (96 atoms): 38 s on one H200.", "HSE06+D3(BJ) states of a free atom in the DFT code (1 atoms): 164 s on 8 vCPUs (AMD EPYC).", "HSE06+D3(BJ) single point of a clean slab, for its band edges, in the DFT code (96 atoms): 11 s on one H200.", "HSE06+D3(BJ) single points, with the search for lower states, in the DFT code (97 atoms): 153 s on one H100."]}